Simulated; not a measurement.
{"formula": "V5Mn4Ir", "space_group": "P4/mmm", "property": "magnetic ground state among collinear orders", "method": {"name": "r²SCAN", "program": "dft", "known_error": "On metals of V to Ni other than oxides and halides in our tests, it told rightly whether a magnet has a net moment or is an antiferromagnet in 82 of 96, made strong magnets' net moments 14% too large on average, and gave moments to 13 of 22 that have no magnetic order. Its competing phases and elements may have used any of our builds. Put on one zero, their energies agreed within 0.13 meV per atom in nine of ten, but about one magnetic run in fifty ended in another state."}, "notes": ["The moments are spins alone, and a site's is that within a sphere whose radius is about 0.4 of its atom's shortest bond.", "A label such as V1 counts that element's sites, in the structure's order.", "The values with spin–orbit coupling rest on a further run, with no atom moved and the spins started along c. All the others leave it out.", "The polarisation is averaged over about 0.1 eV.", "Moments that are too large can reverse the polarisation's sign, as they do in iron.", "In our tests r²SCAN made most magnetic metals' net moments too large, a few by over half. A weak moment can be several times too large, and even a large one may not be real.", "r²SCAN's large moments on V made several metals' volumes over 5% too large in our tests."], "caution": "Some of these results are doubtful; see the notes after them.", "values": {"magnetic_order": "ferrimagnetic", "kind_of_order_is_decided_in_this_method": true, "net_moment_μB_per_formula_unit": 0.06, "magnetisation_T": 0.006, "site_moments_μB": {"V1": 2.02, "V2": 1.98, "V3": 1.72, "Mn1": -2.74, "Mn2": -2.81, "Ir": -0.16}, "spin_polarisation_at_fermi_level_percent": 1, "with_spin_orbit": {"sizes_of_spin_moments_μB": {"V": {"from": 1.73, "to": 2.03}, "Mn": 2.76, "Ir": 0.15}, "net_spin_moment_μB_per_formula_unit": 0.16}, "without_it_on_the_same_k_points": {"sizes_of_spin_moments_μB": {"V": {"from": 1.73, "to": 2.03}, "Mn": 2.77, "Ir": 0.15}, "net_spin_moment_μB_per_formula_unit": 0.17}, "list_of_orders": [{"order": "the ground state's order (spins opposed in all of the Mn2–V2 pairs at 2.57 Å, all of the Mn1–V1 pairs at 2.58 Å, none of the Mn1–Mn2 pairs at 2.99 Å and none of the V3–V3 pairs at 3.22 Å)", "energy_meV_per_magnetic_atom": 0}, {"order": "spins opposed in all of the Mn2–V2 pairs at 2.57 Å, all of the Mn1–V1 pairs at 2.58 Å, none of the Mn1–Mn2 pairs at 2.99 Å and all of the V3–V3 pairs at 3.22 Å", "energy_meV_per_magnetic_atom": 26}, {"order": "spins opposed in all of the Mn2–V2 pairs at 2.57 Å, all of the Mn1–V1 pairs at 2.58 Å, half of the Mn1–Mn2 pairs at 2.99 Å and all of the V3–V3 pairs at 3.22 Å (1.5 to 1.9 μB on only 4/5 of the V)", "energy_meV_per_magnetic_atom": 100}]}, "structure": {"cell": {"a": 2.97, "c": 15.245}, "sites": [["V", "1a", 0, 0, 0], ["V", "2g", 0, 0, 0.1977], ["V", "2g", 0, 0, 0.3943], ["Mn", "2h", 0.5, 0.5, 0.0985], ["Mn", "2h", 0.5, 0.5, 0.2949], ["Ir", "1d", 0.5, 0.5, 0.5]], "relaxed_in": "r²SCAN", "starting_structure": "a calculated one from the Alexandria database"}, "ground_state": {"method": "r²SCAN", "program": "dft", "energy_above_hull_meV_per_atom": 61}, "notes_on_the_results": {"notes": ["By their coarse meshes of k-points, the list's energies can be several meV off.", "Spins are opposed in all of the Mn2–V2 pairs at 2.57 Å and in all of the Mn1–V1 pairs at 2.58 Å.", "This is the lowest state found from 80 collinear starts. The list's distances and energies, per V or Mn atom, are from rougher runs with fewer k-points, on the structure relaxed from parallel spins. Some spins of a parallel start turned over by themselves, so there is no relaxed parallel state to compare with. The list leaves out further states, from +109 up."]}}